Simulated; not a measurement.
{"formula": "Ni2MnSe4", "space_group": "C2/m", "property": "magnetic moments under pressure", "method": {"name": "r²SCAN, from cells of slightly less and more volume with the shape and atoms relaxed, at 0 K", "program": "dft", "known_error": "In our tests of r²SCAN on three strongly magnetic metals, the net moment's fall with pressure was within 12% of the measured one in two of them, but three times too small in YFe₂, and in 29 crystals whose d ln m/d ln V was 1 or more, another meta-GGA found no magnetic order in half, and typically differed by a factor of two in the rest."}, "notes": ["The remaining notes are on the crystal's structure and ground state.", "Without a U, r²SCAN can turn an insulating sulfide or selenide with moments into a metal, as r²SCAN did GaV₄S₈ in our tests, though most such metals had no gap in HSE06 either.", "r²SCAN can give a metal moments that are too large, or that the real one lacks, and can choose the wrong order."], "caution": "The crystal's structure or ground state is in some doubt; see the notes after the results.", "structure": {"cell": {"a": 12.872, "b": 3.608, "c": 6.269, "beta": 118.52}, "sites": [["Ni", "4i", 0.258, 0, 0.2767], ["Mn", "2a", 0, 0, 0], ["Se", "4i", 0.129, 0, 0.462], ["Se", "4i", 0.3624, 0, 0.0269]], "relaxed_in": "r²SCAN", "starting_structure": "a calculated one from the Alexandria database"}, "values": {"log_moment_slope_with_log_volume": 0.81, "hydrostatic_bulk_modulus_GPa": 64.0}, "ground_state": {"method": "r²SCAN", "program": "dft", "energy_above_hull_meV_per_atom": 57, "magnetic_order": "antiferromagnetic", "kind_of_order_is_decided_in_this_method": false}, "notes_on_the_results": {"notes": ["With 2% less and more volume (steps of 0.02 in ln V), and the shape and atoms relaxed, in the same magnetic order, the pressure changes by +1.34 and −1.22 GPa, which is a bulk modulus of 64.0 GPa. Each 1% of volume changes a by 0.51%, b by 0.22% and c by 0.26%, and the angles too.", "The integral of the spin density's size, which is 0.91 μB per atom, changes by −1.69% when squeezed and by +1.56% when stretched, so d ln m/d ln V is 0.81.", "The remaining notes are on the crystal's structure and ground state.", "The magnetic order is undecided, since the lowest states are too close to rank with confidence."]}, "run_times": {"this_property": ["r²SCAN relaxation in a fixed cell, 7 runs (14 atoms, 384 k-points, spin-polarised): from 45 s (3 steps) to 2.8 min (4 steps) on 16 vCPUs (Intel Xeon), summing to 9.7 min."]}}